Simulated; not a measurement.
{"formula": "Ta2FePd", "space_group": "P4/mmm", "property": "magnetocrystalline anisotropy and orbital moments", "method": {"name": "r²SCAN with spin–orbit coupling, in the projected form, by second variation, summed by tetrahedra", "program": "dft", "known_error": "On 20 ferromagnetic metals in our tests, given their measured structures and orders, it had the measured easy direction for 16 and the anisotropy constant within a factor of two for 10, but another order can reverse its sign. r²SCAN has no unique form for spins that can tilt. On 60 random magnets with small cells, in the DFT code but with smearing, older PAW data and coarser k-meshes, the spin–orbit part in its multicollinear form, which we trust less, differed from the projected form's by a median of 21%, and had the other sign for 6. In the projected form, second variation came within 10% of self-consistent runs for 56 of the 58 of those that had both."}, "notes": ["The anisotropy field is 2K/M, the magnetic hardness is √(K/μ₀M²), and the bound on the energy product is for a coercivity as large as that field.", "With so heavy an element, second variation can be a third off a self-consistent result.", "The anisotropy is for 0 K, and includes the dipolar energy. We haven't tested the orbital moments against measurements.", "The remaining notes are on the crystal's structure and ground state.", "r²SCAN puts the magnetic metals Cr, Fe and Co too low in energy beside many of their compounds, so one that has been made can seem unstable, most of all where that element is among its competing phases.", "r²SCAN can give a metal moments that are too large, or that the real one lacks, and can choose the wrong order."], "caution": "The crystal's structure or ground state is in some doubt; see the notes after the results.", "values": {"anisotropy_constant_MJ_per_m3": 2.49, "anisotropy_energy_meV_per_magnetic_atom": 0.95, "easy_axis": "c", "direction_is_clear_of_the_k_point_error": true, "anisotropy_field_T": 26, "magnetic_hardness_parameter": 7.47, "bound_on_the_energy_product_kJ_per_m3": 11, "spin_magnetisation_T": 0.24, "orbital_moments_μB": {"spins along c": {"Ta": 0.002, "Fe": 0.062, "Pd": -0.006}, "spins along a": {"Ta": 0.01, "Fe": 0.047, "Pd": 0.007}}}, "structure": {"cell": {"a": 2.885, "c": 7.339}, "sites": [["Ta", "2g", 0, 0, 0.2244], ["Fe", "1c", 0.5, 0.5, 0], ["Pd", "1d", 0.5, 0.5, 0.5]], "relaxed_in": "r²SCAN", "starting_structure": "a calculated one from the Alexandria database"}, "ground_state": {"method": "r²SCAN", "program": "dft", "energy_above_hull_meV_per_atom": 120, "magnetic_order": "ferromagnetic", "kind_of_order_is_decided_in_this_method": false}, "notes_on_the_results": {"notes": ["Spin–orbit coupling is added to the collinear state by second variation. In r²SCAN the spin moments within atomic spheres are Ta −0.07, Fe 1.57, Pd −0.03 μB.", "The easy axis is c. Spins at right angles to it, along a, cost 0.95 meV per magnetic atom more, so K = 2.49 MJ/m³, to within about 0.10 from the k-points and how they are summed.", "In meV per magnetic atom, the energy along a less that along c is made of +0.89 from spin–orbit coupling in second variation with smearing, +0.08 from removing the smearing and −0.02 from the dipolar fields between the atoms (without a sample's shape). Half the change in each element's spin–orbit energy is Ta +0.93, Fe −0.05, Pd +0.08. That splits what two elements cause together equally between them, and would add up to the first part if second order were exact.", "Orbital moments are means over a site's atoms, projected on orthogonalised (Löwdin) atomic orbitals, in second variation, and positive where parallel to the atom's spin.", "The dipolar part is summed over the spin density of the run without spin–orbit coupling. It leaves out each atom's field on itself, taking an atom to be all the points that lie nearest to it.", "In its projected form, r²SCAN sees the spin density only along the direction that is being tested, so a tilt of the spins away from that direction has no exchange field.", "The finest k-mesh has 22,815 points. The directions' energies are summed on it by tetrahedra, which have no smearing but converge more slowly with the k-mesh. The density, the spin and orbital moments and the elements' shares have a Gaussian smearing of 0.1 eV. The PAW data and the cutoff, of 561 eV, are the defaults of the DFT code.", "The remaining notes are on the crystal's structure and ground state.", "The magnetic order is undecided, since the lowest states are too close to rank with confidence."]}, "run_times": {"this_property": ["r²SCAN single point (4 atoms, 845 k-points, spin-polarised): 31 s on 4 vCPUs (Intel Xeon).", "NumPy and SciPy, dipolar sum over the spin density: 3 s on 4 vCPUs (Intel Xeon).", "r²SCAN single point with force-theorem magnetic anisotropy, continued from the converged state, 2 runs (4 atoms, 845 k-points, spin-polarised): 4.5 min (6,760-point k-mesh for the non-self-consistent bands) and 9.0 min (22,815-point k-mesh for the non-self-consistent bands) on 4 vCPUs (Intel Xeon).", "Together these used 56 vCPU-minutes."]}}